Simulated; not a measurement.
{"formula": "CaTa2O6", "space_group": "Pnma", "property": "Raman spectrum", "method": {"name": "harmonic modes at Γ, from force constants, Born charges and Raman tensors by perturbation theory in r²SCAN, with Placzek's formula for a powder's areas at 532 nm and 300 K, off resonance", "program": "The DFT code, with our own scripts for the modes, their symmetries and their areas", "known_error": "In our tests on 40 insulators, half of 110 measured Raman lines were met within 1.4%, and nine in ten within 7%; the line of largest area was the one that is measured strongest in 8 of 10 crystals (whose spectra we took from memory), and no efficiency was set against a measured one."}, "notes": ["Strongest means of largest area. Widths aren't calculated, and a narrow line may stand taller.", "Only a few kinds of bond are examined in naming a mode's motion, so it may also stretch others.", "The values leave out spin–orbit coupling.", "The remaining notes are on the crystal's structure and ground state.", "In a wide-gap oxide of Ti, V, Nb, Ta, Mo or W, the gap in r²SCAN is typically 0 to 15% below the measured edge of absorption, by our tests."], "structure": {"cell": {"a": 11.095, "b": 7.505, "c": 5.362}, "sites": [["Ca", "4c", 0.0418, 0.25, 0.0417], ["Ta", "8d", 0.1412, 0.5056, 0.5378], ["O", "4c", 0.1448, 0.25, 0.4479], ["O", "4c", 0.378, 0.25, 0.1629], ["O", "8d", 0.024, 0.5406, 0.2711], ["O", "8d", 0.2123, 0.061, 0.8702]], "relaxed_in": "r²SCAN", "starting_structure": "a measured one from the Crystallography Open Database"}, "values": {"lines_allowed_by_symmetry": 54, "strongest_line_cm-1": 680, "strongest_line_percent_of_area": 26, "strongest_line_efficiency_1e-9_per_cm_per_sr": 290, "total_efficiency_1e-9_per_cm_per_sr": 1100, "lines": [{"frequency_cm-1": 53, "symmetry": "B1g", "area_percent_of_strongest": 17, "kinetic_energy_and_motion": "Ta 99%"}, {"frequency_cm-1": 59, "symmetry": "B3g", "area_percent_of_strongest": 17, "kinetic_energy_and_motion": "Ta 98%"}, {"frequency_cm-1": 83, "symmetry": "Ag", "area_percent_of_strongest": 35, "kinetic_energy_and_motion": "Ta 88%"}, {"frequency_cm-1": 90, "symmetry": "B1g", "area_percent_of_strongest": 1, "kinetic_energy_and_motion": "Ta 97%"}, {"frequency_cm-1": 137, "symmetry": "B2g", "area_percent_of_strongest": "<1", "kinetic_energy_and_motion": "Ca 58%, Ta 31%"}, {"frequency_cm-1": 143, "symmetry": "B3g", "area_percent_of_strongest": 2, "kinetic_energy_and_motion": "Ta 74%, Ca 16%"}, {"frequency_cm-1": 146, "symmetry": "Ag", "area_percent_of_strongest": 12, "kinetic_energy_and_motion": "Ca 60%, Ta 32%"}, {"frequency_cm-1": 161, "symmetry": "B2g", "area_percent_of_strongest": 19, "kinetic_energy_and_motion": "Ta 84%"}, {"frequency_cm-1": 168, "symmetry": "B3g", "area_percent_of_strongest": "<1", "kinetic_energy_and_motion": "Ta 76%"}, {"frequency_cm-1": 170, "symmetry": "Ag", "area_percent_of_strongest": 27, "kinetic_energy_and_motion": "Ta 49%, O 49%"}, {"frequency_cm-1": 181, "symmetry": "B2g", "area_percent_of_strongest": "<1", "kinetic_energy_and_motion": "Ta 77%, O 21%"}, {"frequency_cm-1": 187, "symmetry": "B1g", "area_percent_of_strongest": "<1", "kinetic_energy_and_motion": "Ta 48%, O 36%, Ca 16%"}, {"frequency_cm-1": 208, "symmetry": "B2g", "area_percent_of_strongest": 1, "kinetic_energy_and_motion": "Ca 68%, O 19%"}, {"frequency_cm-1": 209, "symmetry": "Ag", "area_percent_of_strongest": 2, "kinetic_energy_and_motion": "Ca 60%, O 20%, Ta 20%"}, {"frequency_cm-1": 225, "symmetry": "Ag", "area_percent_of_strongest": 21, "kinetic_energy_and_motion": "Ca 68%, Ta 16%, O 15%"}, {"frequency_cm-1": 227, "symmetry": "B2g", "area_percent_of_strongest": "<1", "kinetic_energy_and_motion": "Ca 61%, O 23%, Ta 16%"}, {"frequency_cm-1": 236, "symmetry": "B3g", "area_percent_of_strongest": 1, "kinetic_energy_and_motion": "Ca 44%, O 38%, Ta 18%"}, {"frequency_cm-1": 242, "symmetry": "Ag", "area_percent_of_strongest": 9, "kinetic_energy_and_motion": "O 77%, Ta 20%"}, {"frequency_cm-1": 242, "symmetry": "B1g", "area_percent_of_strongest": "<1", "kinetic_energy_and_motion": "Ca 67%, O 32%"}, {"frequency_cm-1": 255, "symmetry": "B1g", "area_percent_of_strongest": 2, "kinetic_energy_and_motion": "O 54%, Ta 32%"}, {"frequency_cm-1": 265, "symmetry": "B3g", "area_percent_of_strongest": 7, "kinetic_energy_and_motion": "O 58%, Ca 23%, Ta 19%"}, {"frequency_cm-1": 270, "symmetry": "B2g", "area_percent_of_strongest": 2, "kinetic_energy_and_motion": "O 84%"}, {"frequency_cm-1": 281, "symmetry": "B2g", "area_percent_of_strongest": 14, "kinetic_energy_and_motion": "O 92%"}, {"frequency_cm-1": 286, "symmetry": "Ag", "area_percent_of_strongest": 9, "kinetic_energy_and_motion": "O 95%"}, {"frequency_cm-1": 316, "symmetry": "Ag", "area_percent_of_strongest": "<1", "kinetic_energy_and_motion": "O 84%"}, {"frequency_cm-1": 320, "symmetry": "B3g", "area_percent_of_strongest": 4, "kinetic_energy_and_motion": "O 96%"}, {"frequency_cm-1": 327, "symmetry": "B1g", "area_percent_of_strongest": 3, "kinetic_energy_and_motion": "O 97%"}, {"frequency_cm-1": 332, "symmetry": "B2g", "area_percent_of_strongest": 3, "kinetic_energy_and_motion": "O 90%"}, {"frequency_cm-1": 338, "symmetry": "Ag", "area_percent_of_strongest": 5, "kinetic_energy_and_motion": "O 74%, Ta 25%"}, {"frequency_cm-1": 360, "symmetry": "B2g", "area_percent_of_strongest": "<1", "kinetic_energy_and_motion": "O 75%, Ta 24%"}, {"frequency_cm-1": 365, "symmetry": "Ag", "area_percent_of_strongest": 1, "kinetic_energy_and_motion": "O 83%, Ta 17%"}, {"frequency_cm-1": 373, "symmetry": "B1g", "area_percent_of_strongest": 7, "kinetic_energy_and_motion": "O 84%, Ta 15%"}, {"frequency_cm-1": 389, "symmetry": "B2g", "area_percent_of_strongest": 1, "kinetic_energy_and_motion": "O 93%"}, {"frequency_cm-1": 395, "symmetry": "B3g", "area_percent_of_strongest": "<1", "kinetic_energy_and_motion": "O 91%; stretches Ta–O"}, {"frequency_cm-1": 409, "symmetry": "Ag", "area_percent_of_strongest": 7, "kinetic_energy_and_motion": "O 93%"}, {"frequency_cm-1": 447, "symmetry": "B1g", "area_percent_of_strongest": 2, "kinetic_energy_and_motion": "O 100%; stretches Ta–O"}, {"frequency_cm-1": 451, "symmetry": "B2g", "area_percent_of_strongest": 1, "kinetic_energy_and_motion": "O 94%"}, {"frequency_cm-1": 465, "symmetry": "B3g", "area_percent_of_strongest": "<1", "kinetic_energy_and_motion": "O 99%; stretches Ta–O"}, {"frequency_cm-1": 466, "symmetry": "B2g", "area_percent_of_strongest": "<1", "kinetic_energy_and_motion": "O 94%; stretches Ta–O"}, {"frequency_cm-1": 472, "symmetry": "Ag", "area_percent_of_strongest": 11, "kinetic_energy_and_motion": "O 99%"}, {"frequency_cm-1": 492, "symmetry": "Ag", "area_percent_of_strongest": 5, "kinetic_energy_and_motion": "O 99%; stretches Ta–O"}, {"frequency_cm-1": 499, "symmetry": "B2g", "area_percent_of_strongest": 2, "kinetic_energy_and_motion": "O 97%"}, {"frequency_cm-1": 521, "symmetry": "B1g", "area_percent_of_strongest": 2, "kinetic_energy_and_motion": "O 99%; stretches Ta–O"}, {"frequency_cm-1": 539, "symmetry": "B3g", "area_percent_of_strongest": 3, "kinetic_energy_and_motion": "O 99%; stretches Ta–O"}, {"frequency_cm-1": 628, "symmetry": "B3g", "area_percent_of_strongest": 7, "kinetic_energy_and_motion": "O 99%; stretches Ta–O"}, {"frequency_cm-1": 635, "symmetry": "B1g", "area_percent_of_strongest": "<1", "kinetic_energy_and_motion": "O 96%; stretches Ta–O"}, {"frequency_cm-1": 646, "symmetry": "B1g", "area_percent_of_strongest": 1, "kinetic_energy_and_motion": "O 98%; stretches Ta–O"}, {"frequency_cm-1": 647, "symmetry": "B3g", "area_percent_of_strongest": 7, "kinetic_energy_and_motion": "O 96%; stretches Ta–O"}, {"frequency_cm-1": 652, "symmetry": "Ag", "area_percent_of_strongest": 7, "kinetic_energy_and_motion": "O 96%; stretches Ta–O"}, {"frequency_cm-1": 680, "symmetry": "Ag", "area_percent_of_strongest": 100, "kinetic_energy_and_motion": "O 99%; stretches Ta–O"}, {"frequency_cm-1": 681, "symmetry": "B2g", "area_percent_of_strongest": "<1", "kinetic_energy_and_motion": "O 97%; stretches Ta–O"}, {"frequency_cm-1": 874, "symmetry": "B1g", "area_percent_of_strongest": "<1", "kinetic_energy_and_motion": "O 99%; stretches Ta–O"}, {"frequency_cm-1": 877, "symmetry": "B2g", "area_percent_of_strongest": 7, "kinetic_energy_and_motion": "O 96%; stretches Ta–O"}, {"frequency_cm-1": 906, "symmetry": "B3g", "area_percent_of_strongest": "<1", "kinetic_energy_and_motion": "O 99%; stretches Ta–O"}], "optical_modes_by_where_symmetry_allows_them": {"Raman": "15Ag + 12B1g + 15B2g + 12B3g", "infrared": "14B1u + 11B2u + 14B3u", "neither Raman nor infrared": "12Au"}, "mean_electronic_permittivity": 4.55}, "ground_state": {"method": "r²SCAN", "program": "dft", "energy_above_hull_meV_per_atom": 0, "magnetic_order": "none"}, "notes_on_the_results": {"notes": ["In the vibration at 680 cm⁻¹, with the largest move of an atom taken as 0.1 Å, the first-order changes of length include −0.04 to +0.09 Å for Ta–O (1.90 to 2.13 Å long, and changing most at 1.95) and −0.09 to +0.01 Å for Ca–O (2.41 to 2.54 Å long, and changing most at 2.41).", "A separate calculation of its harmonic spectrum, by frozen waves, found no imaginary mode at its own wavevectors."]}, "run_times": {"this_property": ["r²SCAN DFPT Γ-point phonons, permittivity and Born charges with their ground state (36 atoms, 24 k-points, further k-points of its own for the field's response): 2.0 min on 16 vCPUs (AMD EPYC).", "r²SCAN DFPT Raman tensors and χ⁽²⁾ with their ground state (36 atoms, 12 k-points, 24-point k-mesh for the density and further k-points of its own for the field's response): 4.6 min on 16 vCPUs (AMD EPYC).", "Together these used 1.8 vCPU-hours."]}}